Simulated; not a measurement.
{"formula": "SrLaBi2S6", "space_group": "P2_1/c", "property": "electric field gradients and quadrupole couplings", "method": {"name": "r²SCAN+rVV10", "program": "dft", "known_error": "In our tests on 74 crystals, 83 quadrupole couplings of various elements lay typically 10% from the measured ones, and within 25% four times in five, though small ones can be far off."}, "notes": ["The gradients are for atoms at rest. Vzz is the tensor's principal value of largest size. A coupling is the size of eQVzz/h, for the isotope's tabulated quadrupole moment Q (Stone, IAEA, INDC(NDS)-0833, 2021, and for Bi arXiv:2503.19488). A site's number counts its element's sites in the structure's order. The gradients are calculated with harder PAW data than usual, which can change the gradients at elements other than Bi by about a tenth.", "Spin–orbit coupling is left out, which can move the gradients at and beside Bi. In our tests it moved some heavy elements' by next to nothing, and Bi's in Bi₂Se₃ by over half.", "The remaining notes are on the crystal's structure and ground state.", "Without spin–orbit coupling, the gap in r²SCAN+rVV10 of a compound of Pb, Bi or Po can be far wider than the real one, as it is in PbTe and Bi₂Te₃.", "With spin–orbit coupling a gap in r²SCAN+rVV10 is usually too narrow, so it needn't be nearer the real one than the gap without."], "caution": "Some of these results are doubtful; see the notes after them.", "structure": {"cell": {"a": 4.177, "b": 14.772, "c": 16.105, "beta": 92.93}, "sites": [["Sr", "4e", 0.2079, 0.2216, 0.328], ["La", "4e", 0.1857, 0.1254, 0.5914], ["Bi", "4e", 0.2531, 0.6284, 0.4704], ["Bi", "4e", 0.2805, 0.5158, 0.7009], ["S", "4e", 0.1561, 0.5428, 0.2008], ["S", "4e", 0.1864, 0.085, 0.9102], ["S", "4e", 0.2342, 0.1749, 0.1331], ["S", "4e", 0.2866, 0.7093, 0.0288], ["S", "4e", 0.2997, 0.6717, 0.7779], ["S", "4e", 0.3431, 0.0118, 0.4473]], "relaxed_in": "r²SCAN+rVV10", "starting_structure": "a guess, made by putting other elements into another crystal's structure, and relaxing or resizing it with learned potentials"}, "values": {"sites": {"Sr": {"Vzz_1e21_V_per_m2": 3.22, "asymmetry": 0.49, "isotope": "87Sr", "quadrupole_coupling_size_MHz": 23.8, "highest_NQR_line_MHz": 3.88}, "La": {"Vzz_1e21_V_per_m2": 6.2, "asymmetry": 0.19, "isotope": "139La", "quadrupole_coupling_size_MHz": 30.9, "highest_NQR_line_MHz": 6.6}, "Bi1": {"Vzz_1e21_V_per_m2": -27.6, "asymmetry": 0.65, "Vzz_axis": "at 18° to its shortest bond (to S)", "isotope": "209Bi", "quadrupole_coupling_size_MHz": 282, "highest_NQR_line_MHz": 45.3}, "Bi2": {"Vzz_1e21_V_per_m2": 24.7, "asymmetry": 0.9, "Vzz_axis": "towards a neighbouring S", "isotope": "209Bi", "quadrupole_coupling_size_MHz": 252, "highest_NQR_line_MHz": 39.1}, "S1": {"Vzz_1e21_V_per_m2": 7.43, "asymmetry": 0.91, "isotope": "33S", "quadrupole_coupling_size_MHz": 12.5, "highest_NQR_line_MHz": 7.04}, "S2": {"Vzz_1e21_V_per_m2": -6.64, "asymmetry": 0.19, "isotope": "33S", "quadrupole_coupling_size_MHz": 11.1, "highest_NQR_line_MHz": 5.61}, "S3": {"Vzz_1e21_V_per_m2": 5.85, "asymmetry": 0.47, "isotope": "33S", "quadrupole_coupling_size_MHz": 9.82, "highest_NQR_line_MHz": 5.09}, "S4": {"Vzz_1e21_V_per_m2": 8.62, "asymmetry": 0.2, "isotope": "33S", "quadrupole_coupling_size_MHz": 14.5, "highest_NQR_line_MHz": 7.28}, "S5": {"Vzz_1e21_V_per_m2": 7.02, "asymmetry": 0.26, "isotope": "33S", "quadrupole_coupling_size_MHz": 11.8, "highest_NQR_line_MHz": 5.96}, "S6": {"Vzz_1e21_V_per_m2": 24.6, "asymmetry": 0.29, "isotope": "33S", "quadrupole_coupling_size_MHz": 41.3, "highest_NQR_line_MHz": 21.0}}}, "ground_state": {"method": "r²SCAN+rVV10", "program": "dft", "energy_above_hull_meV_per_atom": 0, "magnetic_order": "none"}, "notes_on_the_results": {"notes": ["By Löwdin's projections, Bi1's p orbital along the axis of Vzz holds 0.79 electrons, and the two across it 0.72 each on average; Bi2's p orbital along the axis of Vzz holds 0.71 electrons, and the two across it 0.75 each on average. These counts move charge from anions to cations, so they compare only between sites with like neighbours, and to about 0.03 electron. In our tests an imbalance of under 0.2 electron followed the gradient poorly.", "Where the asymmetry is near 1, Vzz's sign and axis say little.", "The remaining notes are on the crystal's structure and ground state.", "The ground state's band edges weren't searched for again with spin–orbit coupling, so its gap with that may be too wide."]}, "run_times": {"this_property": ["r²SCAN+rVV10 single point with electric field gradients (40 atoms, 40 k-points, 800 eV cutoff): 94 s on 16 vCPUs (AMD EPYC).", "r²SCAN+rVV10 single point (40 atoms, 40 k-points): 48 s on 16 vCPUs (AMD EPYC).", "Together these used 38 vCPU-minutes."]}}